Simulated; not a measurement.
{"formula": "EuNi5", "space_group": "P6/mmm", "property": "magnetic moments under pressure", "method": {"name": "r²SCAN, from cells of slightly less and more volume with the shape and atoms relaxed, at 0 K", "program": "dft", "known_error": "In our tests of r²SCAN on three strongly magnetic metals, the net moment's fall with pressure was within 12% of the measured one in two of them, but three times too small in YFe₂, and in 29 crystals whose d ln m/d ln V was 1 or more, another meta-GGA found no magnetic order in half, and typically differed by a factor of two in the rest."}, "notes": ["The remaining notes are on the crystal's structure and ground state.", "r²SCAN puts Eu's filled 4f levels too high, which narrows the gap of a compound of divalent Eu or closes it, and its volume can be 5% too small. It also binds trivalent Eu too weakly, by about 0.6 eV for each Eu atom beyond its usual error, in our test against measurement.", "r²SCAN can give a metal moments that are too large, or that the real one lacks, and can choose the wrong order."], "values": {"log_moment_slope_with_log_volume": 0.35, "hydrostatic_bulk_modulus_GPa": 141}, "structure": {"cell": {"a": 4.928, "c": 3.899}, "sites": [["Eu", "1a", 0, 0, 0], ["Ni", "2c", "1/3", "2/3", 0], ["Ni", "3g", 0.5, 0, 0.5]], "relaxed_in": "r²SCAN", "starting_structure": "a measured one from the Crystallography Open Database"}, "ground_state": {"method": "r²SCAN", "program": "dft", "energy_above_hull_meV_per_atom": 0, "magnetic_order": "ferrimagnetic"}, "notes_on_the_results": {"notes": ["With 2% less and more volume (steps of 0.02 in ln V), and the shape and atoms relaxed, in the same magnetic order, the pressure changes by +2.97 and −2.69 GPa, which is a bulk modulus of 141 GPa. Each 1% of volume changes a by 0.38% and c by 0.24%.", "The integral of the spin density's size, which is 1.73 μB per atom, changes by −0.69% when squeezed and by +0.71% when stretched, so d ln m/d ln V is 0.35. The net moment changes by +0.017 and −0.021 μB per formula unit."]}, "run_times": {"this_property": ["r²SCAN relaxation in a fixed cell, 5 runs (6 atoms, 1,300 k-points, spin-polarised, 1 step): 10 to 14 s each on 16 vCPUs (AMD EPYC), summing to 57 s."]}}